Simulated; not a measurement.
{"formula": "Fe2RuSi", "space_group": "F-43m", "property": "magnetic ground state among collinear orders", "method": {"name": "r²SCAN", "program": "dft", "known_error": "On metals of V to Ni other than oxides and halides in our tests, it told rightly whether a magnet has a net moment or is an antiferromagnet in 82 of 96, made strong magnets' net moments 14% too large on average, and gave moments to 13 of 22 that have no magnetic order. Its competing phases and elements may have used any of our builds. Put on one zero, their energies agreed within 0.13 meV per atom in nine of ten, but about one magnetic run in fifty ended in another state."}, "notes": ["The moments are spins alone, and a site's is that within a sphere whose radius is about 0.4 of its atom's shortest bond.", "A label such as Fe1 counts that element's sites, in the structure's order.", "Moments that are too large can reverse the polarisation's sign, as they do in iron.", "r²SCAN puts the magnetic metals Cr, Fe and Co too low in energy beside many of their compounds, so one that has been made can seem unstable, most of all where that element is among its competing phases.", "In our tests r²SCAN made most magnetic metals' net moments too large, a few by over half. A weak moment can be several times too large, and even a large one may not be real."], "caution": "Some of these results are doubtful; see the notes after them.", "structure": {"cell": {"a": 5.763}, "sites": [["Fe", "4a", 0, 0, 0], ["Fe", "4c", 0.25, 0.25, 0.25], ["Ru", "4b", 0.5, 0.5, 0.5], ["Si", "4d", 0.75, 0.75, 0.75]], "relaxed_in": "r²SCAN", "starting_structure": "a calculated one from the Open Quantum Materials Database"}, "values": {"magnetic_order": "ferromagnetic", "kind_of_order_is_decided_in_this_method": true, "net_moment_μB_per_formula_unit": 5.21, "magnetisation_T": 1.27, "site_moments_μB": {"Fe1": 2.17, "Fe2": 2.92, "Ru": 0.38, "Si": -0.06}, "spin_polarisation_at_fermi_level_percent": -44, "list_of_orders": [{"order": "parallel spins", "energy_meV_per_magnetic_atom": 0}, {"order": "spins opposed in 1/4 of the Fe1–Fe2 pairs at 2.50 Å, half of the Fe1–Fe1 pairs at 4.08 Å and 3/4 of the Fe1–Fe2 pairs at 4.78 Å", "energy_meV_per_magnetic_atom": 90}, {"order": "spins opposed in 1/4 of the Fe1–Fe2 pairs at 2.50 Å, half of the Fe1–Fe1 pairs at 4.08 Å and 7/12 of the Fe1–Fe2 pairs at 4.78 Å", "energy_meV_per_magnetic_atom": 114}, {"order": "spins opposed in all of the Fe1–Fe2 pairs at 2.50 Å, none of the Fe1–Fe1 pairs at 4.08 Å and all of the Fe1–Fe2 pairs at 4.78 Å", "energy_meV_per_magnetic_atom": 441}]}, "measured": ["Measured on Fe2RuSi (Fm-3m): saturation moment per atom 1.218 μB (saturation magnetization at 5 K)."], "ground_state": {"method": "r²SCAN", "program": "dft", "energy_above_hull_meV_per_atom": 33}, "notes_on_the_results": {"notes": ["By their coarse meshes of k-points, the list's energies can be several meV off.", "The polarisation is averaged over about 0.1 eV, and is negative since it favours the minority spin.", "This is the lowest state found from 15 collinear starts. The list's distances and energies, per Fe, are from rougher runs with fewer k-points, on the structure relaxed from parallel spins. With the two compared states relaxed and with the full k-points, the best other state lies 81 meV per Fe higher. The list leaves out further states, from +203 up."]}}